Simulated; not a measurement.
{"formula": "Ta2MoTe2S4", "space_group": "P3m1", "property": "band gap", "method": {"name": "HSE06, without phonons or spin–orbit coupling", "program": "dft", "known_error": "In our tests HSE06 left no gap in two magnets that are measured to have one of about 1 eV or more."}, "notes": ["The calculation keeps the crystal's symmetry, so it could miss a gap that needs orbitals or charges to order, or atoms to pair.", "Spin–orbit coupling, which is left out, can open a gap in a partly filled 4d or 5d shell.", "An atomic sphere holds only a third to three quarters of a 4d or 5d ion's spin.", "The remaining notes are on the crystal's structure and ground state.", "The magnetic orders were compared without spin–orbit coupling, which is strong on Ta, and can change which is lowest."], "caution": "The crystal's structure or ground state is in some doubt; see the notes after the results.", "structure": {"cell": {"a": 3.381, "c": 20.026}, "sites": [["Ta", "1a", 0, 0, 0], ["Ta", "1b", "1/3", "2/3", 0.3053], ["Mo", "1a", 0, 0, 0.6379], ["Te", "1b", "1/3", "2/3", 0.5447], ["Te", "1b", "1/3", "2/3", 0.7309], ["S", "1a", 0, 0, 0.2288], ["S", "1a", 0, 0, 0.3824], ["S", "1b", "1/3", "2/3", 0.0766], ["S", "1b", "1/3", "2/3", 0.9229]], "relaxed_in": "r²SCAN+rVV10", "starting_structure": "a calculated one from the Alexandria database"}, "values": {"band_gap_eV": 0.0, "sizes_of_the_largest_moments_within_atomic_spheres_μB": {"Ta": 0.37}}, "ground_state": {"method": "r²SCAN+rVV10", "program": "dft", "energy_above_hull_meV_per_atom": 51, "band_gap_eV": 0.0, "band_gap_with_spin_orbit_eV": 0.0, "magnetic_order": "ferromagnetic", "kind_of_order_is_decided_in_this_method": false}, "notes_on_the_results": {"notes": ["Neither spin has a gap at the Fermi level in HSE06.", "The remaining notes are on the crystal's structure and ground state.", "The magnetic order is undecided, since the lowest states are too close to rank with confidence. DFT often gives a metal weak moments that the real one lacks, so this one's may not be real."]}, "run_times": {"this_property": ["HSE06 single point with band energies (9 atoms, 144 k-points, bands at 5 k-points, spin-polarised): 2.8 min on 16 vCPUs (AMD EPYC).", "HSE06 single point with band energies (9 atoms, 144 k-points, bands at 5 k-points, spin-polarised): 1.8 min on 32 vCPUs (AMD EPYC).", "PBEsol+U single point, 6 runs (9 atoms, 25 k-points, spin-polarised): 10 to 34 s each on 4 vCPUs (AMD EPYC), summing to 2.2 min.", "PBEsol+U search for the lowest filling of the orbitals (9 atoms, 25 k-points, spin-polarised, light settings): 77 s on 4 vCPUs (AMD EPYC).", "Together these used 2.0 vCPU-hours."]}}